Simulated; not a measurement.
{"material": "PtBi₂ on c-BN(001)", "family": "contacts to nitride semiconductors", "design": {"semiconductor": "c-BN", "face": "(001)", "contact": "PtBi2"}, "name": "PtBi₂ on c-BN(001)", "semiconductor": "c-BN", "semiconductor_face": "(001)", "contact": "PtBi2", "contact_structure": "relaxed from COD 9012345", "contact_space_group": "Pa-3", "spin": "none, so any magnetic order is left out", "terminating_element": null, "segregated_element": null, "method": "Periodic cells of alternating semiconductor and contact, each with two interfaces and its own orientation of the contact, which takes the strain. The learned potential PET-MAD chose each cell's endings and arrangement. Our DFT code then relaxed all but the semiconductor's middle in r²SCAN (with that build's own PAW datasets, at 570 eV). That build's own runs of the bulk crystals set its energies and levels against tables of the crystals' lattices, energies of formation and HSE06 band edges. Those tables and the comparison with measurements were made beforehand, with older builds of our DFT code. The potential searched the cell twice, on slabs with 6 and with 12 Å of the contact, and the first structure was kept unless the second was over 0.02 J/m² lower by that potential. A barrier joins r²SCAN's Fermi level to the bulk's HSE06 band edges through the electrostatic potential in that middle, with spin–orbit coupling in the valence edge. It and the interface energy are means of the cell's two interfaces. The interface energy is against the bulk semiconductor and the strained contact, whose strain energy is the learned potential's, at the chemical potentials given, which are in the middle of any range that is left free, and against the pure element for any added atoms. That with no reservoir has each cell at the potentials that favour it least, of those that the two crystals allow. A relaxation has settled once its forces are under 0.12 eV/Å and the next step promises under 0.03 eV, or once they are under 0.35 eV/Å and two steps have gained under 0.03 eV.", "check_against_measurements": {"summary": "This method failed its comparison with measurements on such contacts. Against published electron barriers of 13 contacts on GaN and AlN, it was 1.16 eV off (root mean square), though studies of n-type and p-type layers differ by more than that among themselves. Within one study, the difference between two contacts was 1.00 eV off, which is worse than the 0.42 eV of predicting none. AlGaN₂, BN, most compounds and interface energies are unchecked. That comparison came before the search was made to favour stoichiometric faces, and a rerun of most of its cases was still worse than predicting none. The calculated gaps of GaN and AlN are 3.15 and 5.61 eV, against a measured 3.43 (Liu et al., MRS Proceedings) and 6.02 (Physical Review B 82, 075208, 2010). So these values are this method's, and aren't known to be a real contact's.", "properties": {}}, "notes": ["with one cell, the barrier is that of the arrangement found, and another search could give a different one", "every interface is clean and at 0 K; the search lets the outer 3 to 4 Å of each crystal mix, which for a reactive metal can take up most or all of the contact, as that may be only 11 Å thick", "the search is short and can miss the lowest arrangement, and the barriers have no image lowering or band bending", "the k-mesh is shifted to leave out the zone's centre, so states at a band's very edge aren't sampled; a negative barrier means that the Fermi level lies in the band, and its size is rough", "VASP supplied the band edges' small steps from the k-mesh to the true extrema, and the spin–orbit shift", "in choosing the cells, any more or less N than a stoichiometric face has was priced at whichever end of the semiconductor's range of chemical potentials favours it least"], "electron_barrier_eV": 2.49, "hole_barrier_eV": 3.29, "hse06_band_gap_eV": 5.78, "interface_energy_J_per_m2": 5.12, "interface_energy_with_no_reservoir_J_per_m2": 5.27, "values_are": "means over the cells", "cells_without_a_result": 0, "barrier_standard_error_eV": 0.27, "barrier_standard_error_is": "from the 0.27 eV by which such a contact's cells usually scatter", "chemical_potentials_against_the_elements_eV": {"B": -1.32, "N": -1.32, "Pt": -0.4, "Bi": -0.2}, "cells": [{"contact_face": "(100)", "contact_strains_percent": [6.8, 6.8], "area_angstrom2": 52.2, "formula": "B72Bi21N72Pt13", "electron_barrier_eV": 2.49, "hole_barrier_eV": 3.29, "interface_energy_J_per_m2": 5.12, "rough_electron_barriers_at_the_semiconductors_upper_and_lower_faces_from_the_field_in_its_middle_eV": [2.31, 2.67], "k_mesh": [4, 4, 1], "largest_force_eV_per_angstrom": 0.309, "relaxation_settled": true, "thickest_mixed_layer_angstrom": 0.0, "contact_atoms": 34, "contact_atoms_over_3.6_angstrom_from_the_semiconductors": 23, "structure_from_the_learned_potential": {"lattice_angstrom": [[5.11, 5.11, 0.0], [-5.11, 5.11, 0.0], [-1.436, -0.273, 34.161]], "species": ["Pt", "Pt", "Bi", "Bi", "Bi", "Bi", "Bi", "Pt", "Pt", "N", "N", "N", "N", "B", "B", "B", "B", "B", "B", "B", "B", "N", "N", "N", "N", "N", "N", "N", "N", "B", "B", "B", "B", "B", "B", "B", "B", "N", "N", "N", "N", "N", "N", "N", "N", "B", "B", "B", "B", "B", "B", "B", "B", "N", "N", "N", "N", "N", "N", "N", "N", "B", "B", "B", "B", "B", "B", "B", "B", "N", "N", "N", "N", "N", "N", "N", "N", "B", "B", "B", "B", "B", "B", "B", "B", "N", "N", "N", "N", "N", "N", "N", "N", "B", "B", "B", "B", "B", "B", "B", "B", "N", "N", "N", "N", "N", "N", "N", "N", "B", "B", "B", "B", "B", "B", "B", "B", "N", "N", "N", "N", "N", "N", "N", "N", "B", "B", "B", "B", "B", "B", "B", "B", "N", "N", "N", "N", "N", "N", "N", "N", "B", "B", "B", "B", "B", "B", "B", "B", "N", "N", "N", "N", "Pt", "Pt", "Bi", "Bi", "Bi", "Bi", "Pt", "Pt", "Pt", "Bi", "Bi", "Bi", "Bi", "Pt", "Pt", "Bi", "Bi", "Bi", "Bi", "Pt", "Pt", "Bi", "Bi", "Bi", "Bi"], "cartesian_positions_angstrom": [[-3.908, 4.136, -12.548], [1.184, 4.087, -12.472], [-1.35, 5.188, -11.86], [-0.061, 1.545, -11.719], [3.015, 3.288, -10.189], [1.277, 6.117, -9.867], [-3.811, 4.359, -9.652], [4.035, 5.61, -8.928], [-1.458, 5.53, -8.863], [1.281, 7.72, -8.129], [-1.239, 2.462, -8.104], [1.271, 4.88, -8.08], [-1.29, 7.53, -8.052], [2.558, 7.67, -7.328], [0.031, 7.66, -7.3], [2.474, 5.093, -7.26], [0.089, 5.078, -7.238], [4.927, 5.144, -7.143], [-2.383, 5.136, -7.117], [-0.287, 2.55, -7.082], [-2.251, 7.64, -7.029], [-0.009, 8.977, -6.36], [-2.555, 3.864, -6.349], [2.534, 6.378, -6.327], [0.031, 6.371, -6.32], [2.581, 3.811, -6.321], [0.024, 1.279, -6.325], [-0.014, 3.814, -6.317], [-2.59, 6.385, -6.31], [-3.834, 3.844, -5.424], [1.283, 6.383, -5.409], [1.282, 3.818, -5.403], [-1.258, 8.953, -5.382], [3.776, 6.38, -5.388], [-1.285, 3.842, -5.394], [1.272, 1.277, -5.377], [-1.208, 6.379, -5.382], [1.278, 7.668, -4.526], [1.285, 5.098, -4.518], [-1.296, 2.557, -4.518], [-3.837, 5.107, -4.514], [-1.259, 7.662, -4.514], [3.829, 5.111, -4.506], [1.272, 2.556, -4.508], [-1.27, 5.11, -4.511], [5.112, 5.11, -3.598], [-0.008, 2.557, -3.602], [-2.567, 2.561, -3.606], [-2.555, 5.111, -3.602], [2.558, 2.554, -3.603], [2.549, 5.106, -3.599], [0.014, 5.106, -3.604], [0.014, 7.669, -3.606], [-0.0, 1.278, -2.71], [-0.0, 3.832, -2.71], [-2.555, 3.832, -2.71], [-2.555, 6.387, -2.71], [2.555, 3.832, -2.71], [2.555, 6.387, -2.71], [-0.0, 6.387, -2.71], [-0.0, 8.942, -2.71], [-3.832, 3.832, -1.807], [1.278, 1.278, -1.807], [3.832, 6.387, -1.807], [-1.278, 3.832, -1.807], [-1.278, 6.387, -1.807], [3.832, 3.832, -1.807], [1.278, 3.832, -1.807], [1.278, 6.387, -1.807], [-3.832, 5.11, -0.903], [1.278, 2.555, -0.903], [-1.278, 2.555, -0.903], [-1.278, 5.11, -0.903], [-1.278, 7.665, -0.903], [3.832, 5.11, -0.903], [1.278, 5.11, -0.903], [1.278, 7.665, -0.903], [-2.555, 2.555, 0.0], [-2.555, 5.11, 0.0], [5.11, 5.11, 0.0], [0.0, 2.555, 0.0], [0.0, 5.11, 0.0], [-0.0, 7.665, 0.0], [2.555, 2.555, 0.0], [2.555, 5.11, 0.0], [-2.555, 3.832, 0.903], [-2.555, 6.387, 0.903], [-0.0, 1.278, 0.903], [0.0, 3.832, 0.903], [0.0, 6.387, 0.903], [0.0, 8.942, 0.903], [2.555, 3.832, 0.903], [2.555, 6.387, 0.903], [3.832, 6.387, 1.807], [-1.278, 3.832, 1.807], [-3.832, 3.832, 1.807], [1.278, 1.278, 1.807], [1.278, 3.832, 1.807], [1.278, 6.387, 1.807], [-1.278, 6.387, 1.807], [3.832, 3.832, 1.807], [-1.278, 2.555, 2.71], [-1.278, 5.11, 2.71], [-3.832, 5.11, 2.71], [1.278, 2.555, 2.71], [1.278, 5.11, 2.71], [1.278, 7.665, 2.71], [-1.278, 7.665, 2.71], [3.832, 5.11, 2.71], [5.11, 5.115, 3.598], [-0.004, 2.559, 3.602], [2.559, 7.652, 3.594], [-2.552, 5.123, 3.597], [2.559, 2.555, 3.601], [2.56, 5.105, 3.603], [-0.004, 5.103, 3.597], [-0.001, 7.667, 3.598], [-2.551, 3.831, 4.496], [-0.004, 6.383, 4.508], [-0.004, 1.28, 4.515], [-0.0, 8.945, 4.508], [-0.004, 3.834, 4.519], [-2.553, 6.4, 4.52], [2.557, 6.373, 4.519], [2.559, 3.828, 4.527], [-3.81, 3.83, 5.357], [-1.297, 3.835, 5.38], [1.265, 1.305, 5.388], [1.264, 6.355, 5.383], [-1.267, 6.417, 5.405], [1.284, 3.831, 5.403], [3.843, 6.36, 5.408], [3.828, 3.833, 5.415], [1.293, 7.652, 6.298], [-3.816, 5.114, 6.299], [1.26, 5.12, 6.328], [1.261, 2.546, 6.328], [-1.297, 2.568, 6.337], [-1.292, 5.105, 6.333], [-1.264, 7.652, 6.357], [3.848, 5.123, 6.362], [0.029, 7.921, 7.078], [0.032, 9.961, 7.081], [-0.01, 2.85, 7.083], [-0.01, 4.812, 7.08], [2.546, 7.39, 7.109], [-2.562, 5.395, 7.111], [2.501, 5.113, 7.366], [2.497, 2.545, 7.371], [0.135, 8.938, 8.063], [2.491, 6.438, 8.124], [-2.622, 6.342, 8.128], [2.419, 3.83, 8.168], [0.214, 3.836, 8.897], [-1.222, 8.872, 9.714], [-1.138, 1.52, 9.824], [-1.199, 6.094, 9.94], [-3.713, 3.775, 10.702], [1.65, 3.888, 11.334], [2.383, 6.646, 12.15], [-2.896, 6.15, 12.19], [-0.552, 7.784, 12.377], [-0.319, 0.255, 13.069], [-1.356, 3.896, 12.951], [0.814, 6.455, 14.488], [2.325, 2.633, 14.598], [-0.288, 8.95, 15.377], [-0.238, 3.854, 15.4], [-1.483, 1.368, 16.076], [-2.836, 4.988, 16.052], [-0.292, 7.535, 17.779], [1.16, 3.84, 17.797], [-2.804, 6.342, 18.514], [2.284, 6.395, 18.515], [-0.246, 0.104, 19.172], [-1.608, 3.794, 19.184], [0.907, 6.378, 20.949], [2.377, 2.72, 20.933]]}, "structure_relaxed_in_r2scan": {"lattice_angstrom": [[5.11, 5.11, 0.0], [-5.11, 5.11, 0.0], [-1.384, -0.08, 34.492]], "species": ["Pt", "Pt", "Bi", "Bi", "Bi", "Bi", "Bi", "Pt", "Pt", "N", "N", "N", "N", "B", "B", "B", "B", "B", "B", "B", "B", "N", "N", "N", "N", "N", "N", "N", "N", "B", "B", "B", "B", "B", "B", "B", "B", "N", "N", "N", "N", "N", "N", "N", "N", "B", "B", "B", "B", "B", "B", "B", "B", "N", "N", "N", "N", "N", "N", "N", "N", "B", "B", "B", "B", "B", "B", "B", "B", "N", "N", "N", "N", "N", "N", "N", "N", "B", "B", "B", "B", "B", "B", "B", "B", "N", "N", "N", "N", "N", "N", "N", "N", "B", "B", "B", "B", "B", "B", "B", "B", "N", "N", "N", "N", "N", "N", "N", "N", "B", "B", "B", "B", "B", "B", "B", "B", "N", "N", "N", "N", "N", "N", "N", "N", "B", "B", "B", "B", "B", "B", "B", "B", "N", "N", "N", "N", "N", "N", "N", "N", "B", "B", "B", "B", "B", "B", "B", "B", "N", "N", "N", "N", "Pt", "Pt", "Bi", "Bi", "Bi", "Bi", "Pt", "Pt", "Pt", "Bi", "Bi", "Bi", "Bi", "Pt", "Pt", "Bi", "Bi", "Bi", "Bi", "Pt", "Pt", "Bi", "Bi", "Bi", "Bi"], "cartesian_positions_angstrom": [[-3.846, 3.997, -12.728], [1.15, 3.937, -12.487], [-1.363, 5.039, -11.937], [0.007, 1.41, -11.759], [2.99, 3.277, -10.353], [1.281, 6.13, -9.837], [-3.813, 4.43, -9.435], [3.966, 5.606, -8.934], [-1.422, 5.631, -8.895], [1.289, 7.703, -8.122], [-1.235, 2.455, -8.101], [1.256, 4.865, -8.066], [-1.294, 7.532, -8.022], [2.564, 7.656, -7.314], [0.036, 7.659, -7.288], [2.496, 5.08, -7.286], [0.065, 5.072, -7.247], [5.072, 5.141, -7.203], [-2.531, 5.134, -7.192], [-0.285, 2.539, -7.087], [-2.274, 7.639, -7.031], [-0.003, 8.969, -6.343], [-2.552, 3.855, -6.346], [2.536, 6.366, -6.327], [0.021, 6.366, -6.315], [2.579, 3.809, -6.31], [0.033, 1.28, -6.311], [-0.022, 3.807, -6.316], [-2.593, 6.38, -6.3], [-3.832, 3.84, -5.443], [1.282, 6.371, -5.432], [1.28, 3.814, -5.416], [-1.251, 8.958, -5.403], [3.785, 6.385, -5.418], [-1.299, 3.85, -5.416], [1.275, 1.278, -5.385], [-1.228, 6.378, -5.401], [1.279, 7.666, -4.53], [1.279, 5.092, -4.514], [-1.294, 2.563, -4.52], [-3.829, 5.104, -4.51], [-1.265, 7.665, -4.509], [3.832, 5.118, -4.51], [1.275, 2.553, -4.503], [-1.272, 5.113, -4.505], [5.115, 5.11, -3.613], [-0.01, 2.556, -3.613], [-2.566, 2.556, -3.618], [-2.554, 5.111, -3.609], [2.559, 2.556, -3.609], [2.549, 5.107, -3.612], [0.01, 5.107, -3.608], [0.013, 7.667, -3.616], [0.0, 1.278, -2.71], [0.0, 3.832, -2.71], [-2.555, 3.832, -2.71], [-2.555, 6.387, -2.71], [2.555, 3.832, -2.71], [2.555, 6.387, -2.71], [0.0, 6.387, -2.71], [0.0, 8.942, -2.71], [-3.832, 3.832, -1.807], [1.278, 1.278, -1.807], [3.832, 6.387, -1.807], [-1.278, 3.832, -1.807], [-1.278, 6.387, -1.807], [3.832, 3.832, -1.807], [1.278, 3.832, -1.807], [1.278, 6.387, -1.807], [-3.832, 5.11, -0.903], [1.278, 2.555, -0.903], [-1.278, 2.555, -0.903], [-1.278, 5.11, -0.903], [-1.278, 7.665, -0.903], [3.832, 5.11, -0.903], [1.278, 5.11, -0.903], [1.278, 7.665, -0.903], [-2.555, 2.555, 0.0], [-2.555, 5.11, 0.0], [5.11, 5.11, 0.0], [0.0, 2.555, 0.0], [0.0, 5.11, 0.0], [0.0, 7.665, 0.0], [2.555, 2.555, 0.0], [2.555, 5.11, 0.0], [-2.555, 3.832, 0.903], [-2.555, 6.387, 0.903], [0.0, 1.278, 0.903], [0.0, 3.832, 0.903], [0.0, 6.387, 0.903], [0.0, 8.942, 0.903], [2.555, 3.832, 0.903], [2.555, 6.387, 0.903], [3.832, 6.387, 1.807], [-1.278, 3.832, 1.807], [-3.832, 3.832, 1.807], [1.278, 1.278, 1.807], [1.278, 3.832, 1.807], [1.278, 6.387, 1.807], [-1.278, 6.387, 1.807], [3.832, 3.832, 1.807], [-1.278, 2.555, 2.71], [-1.278, 5.11, 2.71], [-3.832, 5.11, 2.71], [1.278, 2.555, 2.71], [1.278, 5.11, 2.71], [1.278, 7.665, 2.71], [-1.278, 7.665, 2.71], [3.832, 5.11, 2.71], [5.109, 5.111, 3.611], [-0.003, 2.556, 3.612], [2.556, 7.652, 3.605], [-2.555, 5.123, 3.607], [2.559, 2.558, 3.612], [2.559, 5.104, 3.611], [-0.004, 5.106, 3.612], [-0.001, 7.67, 3.611], [-2.562, 3.831, 4.49], [-0.007, 6.386, 4.512], [-0.009, 1.28, 4.52], [-0.001, 8.947, 4.516], [-0.009, 3.831, 4.512], [-2.56, 6.402, 4.521], [2.55, 6.371, 4.517], [2.557, 3.831, 4.515], [-3.814, 3.837, 5.377], [-1.311, 3.832, 5.4], [1.259, 1.311, 5.417], [1.259, 6.351, 5.409], [-1.272, 6.415, 5.429], [1.294, 3.829, 5.424], [3.835, 6.355, 5.432], [3.818, 3.834, 5.435], [1.294, 7.65, 6.29], [-3.818, 5.122, 6.305], [1.266, 5.105, 6.322], [1.266, 2.556, 6.328], [-1.311, 2.564, 6.328], [-1.308, 5.1, 6.329], [-1.257, 7.663, 6.35], [3.847, 5.11, 6.358], [0.031, 7.913, 7.088], [0.029, 9.981, 7.119], [-0.02, 2.916, 7.086], [-0.02, 4.732, 7.085], [2.542, 7.387, 7.11], [-2.562, 5.396, 7.114], [2.481, 5.109, 7.394], [2.483, 2.561, 7.4], [0.167, 8.922, 8.068], [2.503, 6.442, 8.129], [-2.598, 6.348, 8.124], [2.428, 3.839, 8.198], [0.25, 3.884, 8.976], [-1.239, 8.879, 9.729], [-1.07, 1.536, 9.744], [-1.232, 6.072, 9.912], [-3.74, 3.775, 10.75], [1.72, 3.971, 11.445], [2.524, 6.694, 12.177], [-2.825, 6.117, 12.259], [-0.649, 7.887, 12.369], [-0.243, 0.294, 13.172], [-1.279, 3.927, 13.049], [0.784, 6.622, 14.455], [2.293, 2.739, 14.667], [-0.312, 9.084, 15.52], [-0.231, 3.967, 15.541], [-1.559, 1.492, 16.197], [-2.838, 5.16, 16.256], [-0.247, 7.654, 17.92], [1.143, 3.964, 17.979], [-2.779, 6.478, 18.71], [2.326, 6.507, 18.698], [-0.206, 0.213, 19.334], [-1.557, 3.9, 19.463], [1.039, 6.402, 21.188], [2.542, 2.734, 21.202]]}}], "notes_on_the_results": {"notes": ["the search could add or remove atoms at the chemical potentials given, as if from a reservoir, and the interface energy includes what that gained; had the two crystals been their only source, with pure elements left over, the same cells would give 5.27 J/m², or less if those elements reacted in turn"]}, "run_times": ["structure search with the learned potential PET-MAD (182 atoms): 1,298 s on 16 vCPUs (AMD EPYC).", "structure search with the learned potential PET-MAD (178 atoms): 973 s on 16 vCPUs (Intel Xeon).", "r²SCAN relaxation of a contact's cell in our DFT code (178 atoms): 407 s on 16 vCPUs (Intel Xeon).", "r²SCAN single point of a contact's cell in our DFT code (178 atoms): 261 s on 16 vCPUs (Intel Xeon).", "r²SCAN single point of the bulk semiconductor in our DFT code (2 atoms): 4 s on 16 vCPUs (Intel Xeon).", "r²SCAN single points of the bulk references in our DFT code, 5 runs (2 to 12 atoms): 4 to 25 s each on 8 vCPUs (Intel Xeon).", "r²SCAN single points of the bulk references in our DFT code (1 atoms): 4 s on 16 vCPUs (AMD EPYC)."]}